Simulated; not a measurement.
{"formula": "Mg2SiO4", "space_group": "Imma", "property": "point defect", "of": {"defect": "Si vacancy"}, "method": {"name": "r²SCAN supercell at one k-point, searched from several starting structures in PBEsol, corrected for its size, and set against HSE06's band edges", "program": "VASP 6.6.1, with our DFT code for the band edges and the permittivity, and pydefect 0.10.1 for the correction", "known_error": "This sort of defect wasn't checked systematically, but donors' levels deeper than 0.1 eV were 0.4 eV from measured ones on average, and anion vacancies' 0.6 eV, and localised holes were up to 0.8 eV too deep; formation energies were 0.5 eV off for Schottky and Frenkel pairs, nearly all in halides, and a like calculation of neutral oxygen vacancies was 0.8 eV off."}, "notes": ["Charges from +2 to −4 were calculated, in a supercell of 112 atoms whose images lie 10.0 Å apart. There, at one mean-value k-point, away from Γ, VASP relaxed 67 defect structures with PBEsol, and then, with r²SCAN, the best at each charge that the defect held. A relaxation stops, often at its first step in the second functional, once it is predicted to gain under 4 meV more in the first or 8 meV in the second, and that gain is counted. One that runs out of steps may have up to 50 meV left. The size correction (after Kumagai and Oba) uses a static permittivity of 7.4 to 7.9 by axis.", "The remaining notes are on the crystal's structure and ground state.", "The measured crystal that matches it was made under high pressure, and may be only metastable at normal pressure.", "A real form can lie above another if it is made at high pressure or temperature. DFT can also misrank two forms, as r²SCAN puts rutile above anatase, and hcp Co above bcc.", "The gap in r²SCAN is typically 20 to 30% too narrow, by our tests."], "caution": "Some of these results are doubtful; see the notes after them.", "values": {"host_band_gap_eV": 6.63, "stable_charges": null, "transition_levels": [{"charges": "+2/+1", "above_valence_band_eV": 0.85, "below_conduction_band_eV": 5.78}, {"charges": "+1/0", "above_valence_band_eV": 1.77, "below_conduction_band_eV": 4.86}, {"charges": "0/-3", "above_valence_band_eV": null, "below_conduction_band_eV": null}, {"charges": "-3/-4", "above_valence_band_eV": 4.24, "below_conduction_band_eV": 2.39, "kind": "hole localised at the defect"}], "formation_energy_with_fermi_level_at_valence_band_top_eV": {"+2": 4.04, "+1": 4.88, "0": 6.66, "-1": 9.94, "-3": null, "-4": null}, "formation_energy_with_fermi_level_in_mid_gap_eV": null, "growth_for_these_energies": {"favours_the_defect": "most", "chemical_potentials_from_elements_at_0_K_eV": {"Si": -7.13}, "in_equilibrium_with": ["the phases into which the crystal would decompose, in its place", "O₂ gas at 1000 K and 1 bar", "solid Mg₁₄Si₅O₂₄", "solid MgSiO₃ from the Materials Project"]}, "opposite_growth": {"chemical_potentials_from_elements_at_0_K_eV": {"Si": 0.0}, "in_equilibrium_with": ["the phases into which the crystal would decompose, in its place", "elemental Si"], "adds_to_formation_energy_eV": 7.13}, "unpaired_electrons": {"+2": 0, "+1": 1, "0": 0, "-3": null, "-4": null}}, "structure": {"cell": {"a": 5.7, "b": 11.439, "c": 8.248}, "sites": [["Mg", "4a", 0, 0, 0], ["Mg", "4e", 0, 0.25, 0.0289], ["Mg", "8g", 0.25, 0.6275, 0.25], ["Si", "8h", 0, 0.1198, 0.3831], ["O", "4e", 0, 0.25, 0.2828], ["O", "4e", 0, 0.25, 0.7826], ["O", "8h", 0, 0.0098, 0.2553], ["O", "16j", 0.239, 0.1227, 0.4926]], "relaxed_in": "r²SCAN", "starting_structure": "a measured one from the Crystallography Open Database"}, "ground_state": {"method": "r²SCAN", "program": "our DFT code", "energy_above_hull_meV_per_atom": 38, "magnetic_order": "none"}, "notes_on_the_results": {"notes": ["Aligned by the mean electrostatic potential, HSE06's valence-band top lies 0.90 eV below r²SCAN's, and its conduction-band bottom 0.18 eV above r²SCAN's, whose gap is 5.56 eV with the supercell's settings. Unless it is said below, a deep level stays put while those edges move, so its depth changes by that edge's shift.", "The level (0/−3) isn't settled, since if the localised hole comes out too deep, it comes out too near the valence band. At the level (−3/−4) the hole is localised on a single O (one with 3 Mg and 1 Si neighbours). Its energy is taken from the orbital that it empties, in the distorted cell with that orbital filled, since r²SCAN would spread it out, and moves with the valence-band top from r²SCAN to HSE06.", "At a charge of −4, one Si atom nearby moves 1.7 Å, to lie between two empty sites, and then has 6 O at 1.84 to 1.91 Å. At a charge of 0, one O atom nearby moves 1.7 Å, into the empty site, and then has 2 O at 1.48 Å. At a charge of +1, with one unpaired electron and 68% of the atoms' spin on two O, one O atom nearby moves 1.8 Å, into the empty site, and then has 2 O at 1.42 Å. At a charge of +2, one O atom nearby moves 1.5 Å, into the empty site, and then has 2 O at 1.39 to 1.45 Å, while one other O atom moves 1.4 Å towards the site, and 4 atoms have between them formed 3 O–O bonds of 1.39 to 1.49 Å. At a charge of −3 the defect has the localised hole. 82% of its orbital is on one O, with 7% on another O nearby. The first O's bond to Si, of 1.91 Å, lengthens by 0.70 Å, and its 3 bonds to Mg, of 1.96 to 2.01 Å, shorten by between 0.01 and 0.05 Å. The O moves 0.34 Å relative to those neighbours. A bond breaks between one O and one Si, which part from 1.91 to 2.61 Å.", "Lower forms of this crystal don't count as competing phases. So where a listed phase is only such a form with defects in it, as judged by its atoms' distances to their neighbours, its energy is raised by this crystal's height above that form. These energies put the crystal 11 meV per atom above its competing phases of other formulas, which is within the functional's error, so it is taken as level with them, which narrows the chemical potentials' range or fixes them.", "At a charge of +2 and 0 at least one starting structure didn't settle, or rearranged the whole cell, and is left out. At a charge of −2 or above, the vacancy's holes can bond the anions around it in many ways. So further starting structures brought those anions together, or moved one towards the empty site. The most promising new structures, if any, were also relaxed in r²SCAN, and count where it finds them clearly lower. A still lower one isn't ruled out.", "This method gives each carrier all of its band edge's move from r²SCAN to HSE06, or none of it, though a carrier may really take a part. Carriers that several atoms near the defect share are given none, which may leave the calculated state too low at a charge of +1 and −2. So the energy at a charge of −2 turns on that, and isn't settled.", "With the Fermi level at the conduction-band bottom, Mg on Si's site and a distant vacancy of Mg together seem to cost less, so there this vacancy may turn into such a pair. By this method a hole also traps itself in the perfect crystal, by 1.04 eV, so no more than the rest of its depth binds it to the defect.", "O₂ is taken as no richer than at 1000 K and 1 bar, and all else is at 0 K. With the Fermi level near enough to the conduction-band bottom its energy is below zero, so it would form until it had pushed the Fermi level back.", "The size correction reaches 4.4 eV, so the energy at a charge of −4 is less sure. The level (+2/+1) lies inside r²SCAN's own valence band, and would leave the gap if it moved with that edge to HSE06's. By this method, the last hole at a charge of +2 is bound hardly more deeply, if at all, than one that traps itself in the perfect crystal, which gains 1.04 eV with its self-interaction avoided. So it may belong or pass to the host, and that charge may not be stable. Only the nearest neighbours are listed, so longer bonds may be left out. HSE06 often makes so wide a gap too narrow, by a few tenths of an eV or, in the widest, by over 2 eV, so levels may lie further from one edge or both than is given, and one just inside the true gap may be missed. The edges' error also passes into the formation energies of charged states, and of those with a shallow or localised carrier.", "Separate calculations, on this crystal or similar ones, suggest that, at a charge of −2, −3 or −4, the vacancy may have a lower structure than this search found, in which an atom of another element has left its own site for the empty one. So the values that this is estimated to change most aren't given, and others may be off by some tenths of an eV. The other values and notes are for the structures that were found, which may persist behind a barrier that wasn't calculated.", "The remaining notes are on the crystal's structure and ground state.", "The crystal lies 38 meV per atom above another structure of this formula, a measured one (COD 9014297) in space group Pnma."]}, "run_times": {"this_property": ["Our DFT code, r²SCAN single point (28 atoms, 32 k-points): 9 s on 4 vCPUs (Intel Xeon 6975P-C).", "Our DFT code, HSE06 single point (28 atoms, 32 k-points): 71 s on 16 vCPUs (AMD EPYC).", "Our DFT code, r²SCAN single point with band energies (28 atoms, 75 k-points, bands at 4 k-points): 12 s on 4 vCPUs (Intel Xeon 6975P-C).", "Our DFT code, r²SCAN DFPT Γ-point phonons, permittivity and Born charges with their ground state (28 atoms, 32 k-points, further k-points of its own for the field's response): 82 s on 4 vCPUs (AMD EPYC 9R05).", "pydefect, finite-size charge corrections, 63 runs: 1 to 4 s each on 4 vCPUs, summing to 2.7 min.", "Its runs, timed or not, include those on the perfect crystal, and any on an element, but not those behind its hull of competing phases."]}}